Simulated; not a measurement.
{"formula": "CuScO2", "space_group": "P6_3/mmc", "property": "Seebeck coefficient against doping and temperature", "of": {"carriers": "holes"}, "method": {"name": "Boltzmann equation at a constant relaxation time, on HSE06's bands with spin–orbit coupling, as our own script fitted them to its levels and r²SCAN's", "program": "The DFT code and BoltzTraP2 26.3.1", "known_error": "In our only tests with gaps over 1 eV in r²SCAN, on three oxides and TiCoSb, whose gaps reach 2.2 eV, it fell short of all 14 measured coefficients, typically by a third. Our checks add no k-points between the lines that a note describes, so a value can occasionally be off by several times what they show, above all where many bands cross near an edge, as in a supercell."}, "notes": ["Each mass is that of one parabolic band with as many holes and the same conductivity or Seebeck coefficient.", "The values without an axis are for grains of all orientations side by side.", "While one sign of carrier conducts, the coefficient depends on how the relaxation time changes with energy, and not on its length. The second set of values has scattering in proportion to the density of states, which in doped crystals missed measurements by more, nearly always falling short, and sometimes had the wrong sign.", "Doping only moves the Fermi level in the static crystal's bands, which is crude at 10²¹ per cm³. Phonon drag and polarons are left out, and whether the crystal can be so doped or so heated isn't calculated.", "The remaining notes are on the crystal's structure and ground state.", "r²SCAN binds monovalent Cu in oxides too weakly against divalent Cu and the metal, by about 0.1 eV for each Cu atom in our test against measurement. So it makes Cu₂O unstable against CuO and Cu, though the real one is stable.", "r²SCAN puts Cu's and Ag's filled d levels too high, so such a compound's gap is typically 0.8 to 1.5 eV too narrow, and can close."], "caution": "Some of these results are doubtful; see the notes after them.", "structure": {"cell": {"a": 3.216, "c": 11.351}, "sites": [["Cu", "2c", "1/3", "2/3", 0.25], ["Sc", "2a", 0, 0, 0], ["O", "4f", "1/3", "2/3", 0.0895]], "relaxed_in": "r²SCAN", "starting_structure": "a measured one from the Crystallography Open Database"}, "values": {"net_doping_per_cm3": [1e+18, 1e+19, 1e+20, 1e+21], "seebeck_coefficient_microvolt_per_K": {"300 K": [790, 592, 394, 199], "600 K": [852, 653, 455, 256], "900 K": [878, 679, 481, 281]}, "seebeck_coefficient_with_scattering_by_density_of_states_microvolt_per_K": {"300 K": [778, 579, 381, 190], "600 K": [864, 665, 467, 272], "900 K": [908, 709, 511, 313]}, "seebeck_coefficient_by_axis_microvolt_per_K": {"a": {"300 K": [789, 590, 392, 197], "600 K": [851, 652, 454, 255], "900 K": [877, 679, 480, 281]}, "c": {"300 K": [null, null, null, 236], "600 K": [869, 671, 472, 270], "900 K": [882, 683, 485, 283]}}, "conductivity_over_relaxation_time_1e18_per_ohm_m_s": {"300 K": [0.0092, 0.092, 0.93, 9.5], "600 K": [0.01, 0.1, 1.0, 10], "900 K": [0.01, 0.1, 1.0, 10]}, "conductivity_over_relaxation_time_by_axis_1e18_per_ohm_m_s": {"a": {"300 K": [0.013, 0.13, 1.3, 14], "600 K": [0.014, 0.14, 1.4, 14], "900 K": [0.014, 0.14, 1.4, 15]}, "c": {"300 K": [null, null, null, 1.5], "600 K": [0.0018, 0.018, 0.18, 1.9], "900 K": [0.0019, 0.019, 0.19, 2.0]}}, "fermi_level_below_the_valence_band_top_eV": {"300 K": [-0.18, -0.12, -0.06, 0.01], "600 K": [-0.4, -0.28, -0.16, -0.03], "900 K": [-0.63, -0.45, -0.27, -0.08]}, "conductivity_mass_in_electron_masses": {"300 K": [3.0, 3.0, 3.0, 3.0], "600 K": [2.8, 2.8, 2.8, 2.8], "900 K": [2.7, 2.7, 2.7, 2.7]}, "seebeck_mass_in_electron_masses": {"300 K": [10, 10, 9.9, 9.5], "600 K": [8.0, 8.0, 8.0, 7.7], "900 K": [6.5, 6.5, 6.5, 6.3]}, "highest_power_factor_over_relaxation_time_1e10_W_per_m_K2_s": {"300 K": 38, "600 K": 66, "900 K": 82}, "doping_at_that_power_factor_per_cm3": {"300 K": 1e+21, "600 K": 1e+21, "900 K": 1e+21}, "seebeck_coefficient_at_that_power_factor_microvolt_per_K": {"300 K": 199, "600 K": 256, "900 K": 281}, "gap_of_these_bands_eV": 3.65}, "ground_state": {"method": "r²SCAN", "program": "dft", "energy_above_hull_meV_per_atom": 12, "magnetic_order": "none"}, "notes_on_the_results": {"notes": ["The bands are r²SCAN's, corrected by a fit to HSE06's own levels at 47 k-points. Near the edges the fit misses a point that is left out of it by about 6 meV, on average.", "The bands have a gap of 3.65 eV, against a gap of 2.56 eV in r²SCAN with spin–orbit coupling.", "Within 0.3 eV of their top, the valence bands have maxima at H (2 valleys, shared by 2 bands). Valleys with a barrier of under 15 meV between them count as one. Where two bands cross, the interpolation can make the crossing look like a valley.", "The sums count the calculated bands' states within 1.2 eV of the band edges, with BoltzTraP2's limit on the Fermi function's argument (fd._FD_XMAX) set to 60. For the second set, our script finds the mean squared velocity at each energy in bins of 0.005 meV, on up to eight randomly shifted k-meshes.", "BoltzTraP2 interpolated the bands from 315 k-points that symmetry leaves distinct, and misses further points near the edges by about 1 meV. The crystal's lattice planes lie up to 11.4 Å apart, so each k-point near a band edge was put on a line of 16 across the zone, at right angles to those planes. As a check, the sums were repeated with lines of half as many, and with a Fourier series that is smoother from one line to the next, each time with other random shifts. That changes the given tables of Seebeck coefficients and conductivities by 5% or less, with a coefficient's size taken as at least 86 μV/K and at most 500. Any that it changes by over 5%, or doesn't give, is null, as is an axis's coefficient wherever its conductivity is. So is any mass or power factor that rests on one, or itself changes by over 10%, or whose best doping isn't settled.", "The highest power factor is sought among the dopings of 10¹⁷ to 10²¹ per cm³ that give the coefficient the carriers' own sign, and leave the Fermi level within 0.5 eV of the gap. At 300, 600 and 900 K it is still rising at one of those limits."]}, "run_times": {"this_property": ["r²SCAN+SOC single point with band energies, 5 runs (8 atoms, 98 k-points): from 7 s (bands at 39 k-points) to 20 s (bands at 57 k-points) on 16 vCPUs, summing to 53 s.", "r²SCAN+SOC single point with band energies (8 atoms, 98 k-points, bands at 10 k-points): 21 s on 4 vCPUs (Intel Xeon).", "Gaussian-process model of a hybrid's correction to the bands, 3 runs: 1 to 2 s each on 4 vCPUs (AMD EPYC), summing to 4 s.", "HSE06+SOC single point with band energies, 2 runs (8 atoms, 50 k-points, light settings): 49 s (bands at 21 k-points) and 60 s (bands at 16 k-points) on 16 vCPUs (AMD EPYC).", "BoltzTraP2, band interpolation and Boltzmann transport, 3 runs (8 atoms, 6 bands): from 14 s (175 irreducible k-points) to 21 s (315 irreducible k-points) on 4 vCPUs (AMD EPYC), summing to 54 s.", "BoltzTraP2, band interpolation and search for valleys (8 atoms, 6 bands, 140 irreducible k-points): 3 s on 4 vCPUs (AMD EPYC).", "Together these used 49 vCPU-minutes."]}}